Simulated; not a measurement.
{"formula": "Ti3Si4", "space_group": "Cmcm", "property": "electric field gradients and quadrupole couplings", "method": {"name": "r²SCAN", "program": "dft", "known_error": "In our tests on 74 crystals, 83 quadrupole couplings of various elements lay typically 10% from the measured ones, and within 25% four times in five, though small ones can be far off."}, "notes": ["The gradients are for atoms at rest. Vzz is the tensor's principal value of largest size. A coupling is the size of eQVzz/h, for the isotope's tabulated quadrupole moment Q (Stone, IAEA, INDC(NDS)-0833, 2021). A site's number counts its element's sites in the structure's order."], "caution": "Some of these results are doubtful; see the notes after them.", "values": {"sites": {"Ti1": {"Vzz_1e21_V_per_m2": -0.83, "asymmetry": 0.33, "Vzz_axis": "along b (towards a neighbouring Si)", "isotope": "49Ti", "quadrupole_coupling_size_MHz": 4.94, "highest_NQR_line_MHz": 1.05}, "Ti2": {"Vzz_1e21_V_per_m2": -1.26, "asymmetry": 0.85, "Vzz_axis": "at 42° to its shortest bond (to Si)", "isotope": "49Ti", "quadrupole_coupling_size_MHz": 7.52, "highest_NQR_line_MHz": 1.49}, "Si1": {"Vzz_1e21_V_per_m2": 5.89, "asymmetry": 0.41}, "Si2": {"Vzz_1e21_V_per_m2": 1.15, "asymmetry": 0.53}, "Si3": {"Vzz_1e21_V_per_m2": -2.95, "asymmetry": 0.86}}}, "structure": {"cell": {"a": 3.497, "b": 9.249, "c": 12.663}, "sites": [["Ti", "4c", 0, 0.0531, 0.25], ["Ti", "8f", 0, 0.33, 0.0966], ["Si", "4a", 0, 0, 0], ["Si", "4c", 0, 0.779, 0.25], ["Si", "8f", 0, 0.3827, 0.6071]], "relaxed_in": "r²SCAN", "starting_structure": "a calculated one from the Alexandria database"}, "ground_state": {"method": "r²SCAN", "program": "dft", "energy_above_hull_meV_per_atom": 105, "magnetic_order": "none"}, "notes_on_the_results": {"notes": ["At Si1, Si2 and Si3, a coarser mesh of k-points may change the gradient by up to a quarter, or by 0.04 × 10²¹ V/m² where it is small.", "Where the asymmetry is near 1, Vzz's sign and axis say little."]}, "run_times": {"this_property": ["r²SCAN single point with electric field gradients, 2 runs (14 atoms): 7 s (480 k-points) and 11 s (1,080 k-points) on 16 vCPUs (AMD EPYC)."]}}